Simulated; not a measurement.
{"formula": "Ba2Cu3F12", "space_group": "P-1", "property": "band gap and magnetic moments under pressure", "method": {"name": "r²SCAN, from cells of slightly less and more volume with the shape and atoms relaxed, at 0 K", "program": "dft", "known_error": "In our tests of r²SCAN on nine mostly stiff crystals without moments, the gap's dE/d ln V was on average 1.0 eV from the measured one and its dE/dP 7 meV per GPa, though a soft crystal's error per GPa can be many times that, and those tests say nothing of a magnet's slopes."}, "notes": ["The remaining notes are on the crystal's structure and ground state.", "r²SCAN can choose the wrong magnetic order, or give one to a crystal that really has none."], "caution": "Some of these results are doubtful; see the notes after them.", "structure": {"cell": {"a": 5.268, "b": 6.831, "c": 7.389, "alpha": 64.28, "beta": 71.01, "gamma": 73.35}, "sites": [["Ba", "2i", 0.2093, 0.2943, 0.2581], ["Cu", "1a", 0, 0, 0], ["Cu", "2i", 0.44, 0.7227, 0.337], ["F", "2i", 0.0503, 0.7179, 1.0001], ["F", "2i", 0.1066, 0.8861, 0.2586], ["F", "2i", 0.254, 0.4637, 0.5418], ["F", "2i", 0.3771, 0.0311, 0.8401], ["F", "2i", 0.3206, 0.8453, 0.5389], ["F", "2i", 0.4686, 0.4074, 0.8554]], "relaxed_in": "r²SCAN", "starting_structure": "a guess, made by putting other elements into another crystal's structure, and relaxing or resizing it with learned potentials"}, "values": {"gap_slope_with_pressure_meV_per_GPa": -7.6, "gap_slope_with_log_volume_eV": 0.47, "least_direct_gap_slope_with_log_volume_eV": 0.51, "log_moment_slope_with_log_volume": -0.04, "hydrostatic_bulk_modulus_GPa": 61.5}, "ground_state": {"method": "r²SCAN", "program": "dft", "energy_above_hull_meV_per_atom": 0, "band_gap_eV": 0.11, "magnetic_order": "antiferromagnetic"}, "notes_on_the_results": {"notes": ["With 1% less and more volume (steps of 0.01 in ln V), and the shape and atoms relaxed, in the same magnetic order, the pressure changes by +0.64 and −0.59 GPa, which is a bulk modulus of 61.5 GPa. Each 1% of volume changes a by 0.31%, b by 0.18% and c by 0.48%, and the angles too.", "The r²SCAN gap changes by −5 meV when squeezed and by +5 meV when stretched, so dE/d ln V is 0.47 eV and dE/dP is −7.6 meV per GPa.", "The least direct gap changes by −5 meV when squeezed and by +5 meV when stretched, so its dE/d ln V is 0.51 eV and its dE/dP is −8.4 meV per GPa.", "The integral of the spin density's size, which is 0.30 μB per atom, changes by +0.04% when squeezed and by −0.05% when stretched, so d ln m/d ln V is −0.04.", "A slope of under 1 eV in the volume is within the method's error, so even its sign is unsure.", "The remaining notes are on the crystal's structure and ground state.", "Without a U, the gap in r²SCAN of a compound with moments on an open d shell can be several times too narrow."]}, "run_times": {"this_property": ["r²SCAN relaxation in a fixed cell, 9 runs (34 atoms, 120 k-points, spin-polarised): from 59 s (1 step) to 3.1 min (4 steps) on 16 vCPUs, summing to 18 min.", "r²SCAN single point with band energies, 3 runs (34 atoms, 120 k-points, spin-polarised): from 1.9 min (bands at 189 k-points) to 2.5 min (bands at 184 k-points) on 16 vCPUs (AMD EPYC), summing to 6.5 min.", "Together these used 6.6 vCPU-hours."]}}